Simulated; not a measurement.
{"formula": "Mn6O5F7", "space_group": "P1", "property": "magnetic ground state among collinear orders", "method": {"name": "r²SCAN+U (U = 1.7 eV on Mn)", "program": "dft", "known_error": "On oxides and halides with a U in our tests, it told rightly whether a magnet has a net moment or is an antiferromagnet in 158 of 184, missed measured ordered moments by 0.3 μB on average, and gave an order to 10 of 11 that really have none. Its competing phases and elements may have used any of our builds. Put on one zero, their energies agreed within 0.13 meV per atom in nine of ten, but about one magnetic run in fifty ended in another state."}, "notes": ["The moments are spins alone, and a site's is that within a sphere whose radius is about 0.4 of its atom's shortest bond.", "A label such as Mn1 counts that element's sites, in the structure's order.", "In our tests on five chlorides and bromides, the gap in r²SCAN with a U was up to 1.5 eV too narrow. We have tested no fluoride, whose gap may be several eV too narrow."], "caution": "Some of these results are doubtful; see the notes after them.", "structure": {"cell": {"a": 4.698, "b": 5.669, "c": 7.814, "alpha": 84.42, "beta": 87.02, "gamma": 84.17}, "sites": [["Mn", "1a", 0, 0, 0], ["Mn", "1a", -0.003, 0.3452, 0.6641], ["Mn", "1a", 0.4819, 0.1805, 0.3456], ["Mn", "1a", 0.5199, 0.8401, 0.6408], ["Mn", "1a", 0.5419, 0.5403, 0.0088], ["Mn", "1a", 0.9999, 0.6743, 0.3196], ["O", "1a", 0.2918, 0.1316, 0.5642], ["O", "1a", 0.3013, 0.4669, 0.2355], ["O", "1a", 0.7083, 0.8893, 0.4254], ["O", "1a", 0.7169, 0.5586, 0.7547], ["O", "1a", 0.8382, 0.737, 0.0967], ["F", "1a", 0.1774, 0.2818, 0.8982], ["F", "1a", 0.1922, 0.6332, 0.5436], ["F", "1a", 0.2402, 0.9694, 0.2015], ["F", "1a", 0.2944, 0.8066, 0.8599], ["F", "1a", 0.7204, 0.2168, 0.1278], ["F", "1a", 0.7814, 0.0594, 0.7841], ["F", "1a", 0.7995, 0.3802, 0.4441]], "relaxed_in": "r²SCAN+U (U = 1.7 eV on Mn)", "starting_structure": "a calculated one from the Materials Project"}, "values": {"magnetic_order": "antiferromagnetic", "kind_of_order_is_decided_in_this_method": true, "net_moment_μB_per_formula_unit": 0.0, "site_moments_μB": {"Mn1": [3.4, -3.4], "Mn2": [3.39, -3.39], "Mn3": [3.38, -3.38], "Mn4": [3.35, -3.35], "Mn5": [4.06, -4.06], "Mn6": [3.39, -3.39], "O2": [0.06, -0.06], "O4": [0.08, -0.08], "O5": [0.07, -0.07], "F2": [0.04, -0.04], "F3": [0.09, -0.09], "F4": [0.05, -0.05], "F5": [0.06, -0.06], "F6": [0.08, -0.08], "F7": [0.04, -0.04]}, "list_of_orders": [{"order": "the ground state's order (spins opposed in all of the Mn3–Mn4 pairs at 2.89 Å, none of the Mn1–Mn2 pairs at 3.12 Å, all of the Mn2–Mn6 pairs at 3.13 Å, none of the Mn3–Mn6 pairs at 3.59 Å, all of the Mn2–Mn3 pairs at 3.80 Å and all of the Mn4–Mn6 pairs at 3.83 Å)", "energy_meV_per_magnetic_atom": -5.8}, {"order": "spins opposed in all of the Mn3–Mn4 pairs at 2.89 Å, all of the Mn1–Mn2 pairs at 3.12 Å, none of the Mn2–Mn6 pairs at 3.13 Å, all of the Mn3–Mn6 pairs at 3.59 Å, none of the Mn2–Mn3 pairs at 3.80 Å and none of the Mn4–Mn6 pairs at 3.83 Å", "energy_meV_per_magnetic_atom": -5.1}, {"order": "spins opposed in all of the Mn3–Mn4 pairs at 2.89 Å, none of the Mn1–Mn2 pairs at 3.12 Å, none of the Mn2–Mn6 pairs at 3.13 Å, all of the Mn3–Mn6 pairs at 3.59 Å, all of the Mn2–Mn3 pairs at 3.80 Å and none of the Mn4–Mn6 pairs at 3.83 Å", "energy_meV_per_magnetic_atom": -0.4}, {"order": "parallel spins", "energy_meV_per_magnetic_atom": 0}]}, "ground_state": {"method": "r²SCAN+U", "program": "dft", "energy_above_hull_meV_per_atom": 53}, "notes_on_the_results": {"notes": ["By their coarse meshes of k-points, the list's energies can be several meV off.", "Another structure of this formula, one from the Materials Project in space group C2, lies 16 meV per atom below the crystal.", "Spins are opposed in all of the Mn3–Mn4 pairs at 2.86 Å and in none of the Mn1–Mn6 pairs at 2.96 Å. The spins form (001) layers 2.5 to 2.7 Å apart, three up and three down. The pairs that F bridges at over 140° are Mn–F–Mn at 3.89 Å (141°), all parallel.", "This is the lowest state found from 47 collinear starts. The list's distances and energies, per Mn, are from rougher runs with fewer k-points, on the structure relaxed from parallel spins. With the two compared states relaxed and with the full k-points, this state lies 6.6 meV per Mn below parallel spins. The list leaves out further states, from +1.2 up.", "The electrons with a U may settle in several states, and this is the lowest that a search found in this cell."]}}